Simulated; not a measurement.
{"formula": "Nb3Si", "space_group": "P4_2/n", "property": "surface energy and work function", "of": {"face": "(0 0 1)", "termination": "Nb (out of NbSi), with Si (out of NbSi) at 0.28 Å and Nb at 1.25 Å beneath it as cut"}, "method": {"name": "r²SCAN on a slab", "program": "dft", "known_error": "In our r²SCAN tests, work functions were 0.2 eV too low on average and up to 0.7 (37 faces of 16 crystals), and five elements' mean surface energies within 21% of measurement; compounds' are untested."}, "notes": ["The surface stress is rough: in our test on one face of a metal, it went from 0.8 to 1.9 N/m with the mesh and the thickness.", "The cut isn't flat, but goes round some atoms.", "The cut breaks 34.4 Nb–Nb (2.84 to 3.20 Å) and 15.3 Nb–Si (2.58 to 2.71 Å) bonds per nm², for the two new faces together.", "The slab is bare and stoichiometric. A learned potential (PET-OMat) chose its cut and starting positions, from which r²SCAN relaxed it. A reconstruction may have been missed, and no other thickness was tried."], "values": {"surface_energy_J_per_m2": 2.52, "work_function_eV": 4.23, "tensile_surface_stress_averaged_over_directions_N_per_m": 2.6, "outer_atoms_move_out_from_slab_middle_A": {"Nb": -0.33}}, "structure": {"origin_choice": 2, "cell": {"a": 10.227, "c": 5.206}, "sites": [["Nb", "8g", 0.0363, 0.5602, 0.2351], ["Nb", "8g", 0.1042, 0.2336, 0.0239], ["Nb", "8g", 0.153, 0.6652, 0.7158], ["Si", "8g", 0.0443, 0.2217, 0.5303]], "relaxed_in": "r²SCAN", "starting_structure": "a measured one from the Crystallography Open Database", "slab": {"atoms": 64, "thickness_A": 10.4, "surface_cell": {"a": 10.23, "b": 10.23, "gamma": 90.0}}}, "ground_state": {"method": "r²SCAN", "program": "dft", "energy_above_hull_meV_per_atom": 11, "magnetic_order": "none"}, "notes_on_the_results": {"notes": ["Another cut of this face gives 2.6 J/m²."]}, "run_times": {"this_property": ["The learned potential PET-OMat, first guess at the structure, which DFT may not use (32 atoms): 9 s on 4 vCPUs (AMD EPYC).", "The learned potential PET-OMat, screening and relaxations of candidate slabs, 4 runs: from 46 s (at most 112 atoms, 1 face) to 4.2 min (at most 186 atoms, 2 faces) on 16 vCPUs, summing to 8.3 min.", "r²SCAN relaxation in a fixed cell, 4 runs (cell with vacuum, 7 steps): from 2.0 min (32 atoms, 28 k-points) to 19 min (64 atoms, 16 k-points) on 16 vCPUs, summing to 33 min.", "r²SCAN single point, 7 runs: from 33 s (32 atoms, 468 k-points) to 6.3 min (64 atoms, 44 k-points, cell with vacuum) on 16 vCPUs, summing to 18 min.", "Together these used 16 vCPU-hours.", "These runs were for 4 cuts of its faces together."]}}